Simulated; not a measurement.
{"material": "P-3m1 PtSe₂(0001) on I-42m Cu₂CdGeTe₄(001)", "family": "metals on semiconductors and insulators", "design": {"substrate": "Cu2CdGeTe4", "film": "PtSe2", "fit": 1}, "method": "One abrupt interface between two stoichiometric slabs in vacuum, at 0 K, with the film strained to the substrate. Indices are on the axes of each space group's standard setting. Each crystal was relaxed beforehand in r²SCAN+rVV10 in VASP. The learned potential PET-MAD ranked its faces and endings, and with D3 chose the arrangement, and but for magnetic metals and some other magnets set the film's thinning and inner displacements and each slab's far face, which DFT holds as they are. r²SCAN+rVV10 in our DFT code (PAW, 480 eV, dipole correction) relaxed up to 6 Å on each side of the interface, and the same atoms of each slab alone, for up to three pairs of endings. The values are those of the pair with the highest work of separation less the cost of its two cuts, which is the potential's less what the bare slabs gain in DFT. Band edges are those of the unstrained bulk crystals in HSE06, plus any spin–orbit shift from r²SCAN in VASP, lined up by the atoms' potentials in each slab's middle, and followed to the interface along any field there.", "check_against_measurements": {"summary": "The barriers were compared with published measurements on 249 pairs, whatever face was measured and with a pair's two barriers related by its measured gap, and were 0.45 eV off for electrons and 0.53 for holes (root mean square), with the largest misses on wide gaps. Their differences between two substrates under one metal beat predicting none, though for electrons only narrowly without the gaps of over 5 eV, but those between two metals on one substrate didn't: they were 0.44 eV off against 0.38, though 70% of those measured at 0.2 eV or more had the right sign. The works were compared with those of 62 pairs, mostly from liquid drops on ceramics or glass and then raised by 28% (the median by which the solid metals' calculated surface energies exceed their liquids' measured surface tensions), and were 0.76 J/m² too high on average, most of all on nitrides, SiC and diamond, and their differences were worse than predicting none (1.04 against 0.54 J/m²). The dipole is unchecked. Where two metals' barriers were calculated to differ by 0.65 eV or more, the measured difference was typically a third of that, so a ranking of metals is the calculation's, and may not hold in real contacts. The 25 electron barriers that were calculated at 0.6 eV or less, with 1.5 eV or more for holes, were 0.5 eV too low on average. About a fifth of the library was added after this comparison: most of its magnets, ordered alloys and semimetals, every crystal of over 24 atoms, and those with Pr, Nd or a noble gas. Eleven electron barriers with those metals, seven of them Cr's, were then 0.77 eV off, or 0.43 without Cr on BN, which was 2.2 eV too low. Three more were stopped unfinished.", "properties": {"electron barrier": {"bar": "missed, with an error in a change of substrate of 0.63 eV, against a bar of 0.40 and 1.31 for predicting no change", "least_change_taken_as_resolved": "0.65 eV"}, "hole barrier": {"bar": "missed, with an error in a change of substrate of 0.80 eV, against a bar of 0.40 and 1.71 for predicting no change", "least_change_taken_as_resolved": "0.8 eV"}}, "failed": {"a barrier's change between two metals on one substrate": "an error of 0.44 eV, against a bar of 0.40 and 0.38 for predicting no change", "work of separation": "an error in a change of 1.04 J/m², against a bar of 0.45 and 0.54 for predicting no change"}}, "warnings": ["Spin–orbit coupling may close or invert Cu₂CdGeTe₄'s gap, which these edges don't allow for, so they may be out by a few tenths of an eV.", "Nothing tests how far the two crystals would react in time, or whether this interface could be grown. Other faces, endings or oxygen contents can give very different values."], "caution": "Some of these results are doubtful; see the notes after them.", "substrate": {"formula": "Cu2CdGeTe4", "space_group": "I-42m", "lattice_lengths_A": [6.153, 6.153, 11.938], "face": "(001)", "cells_in_the_ending": 1, "outer_planes_before_relaxing": "Cu, Te₂ at 1.3 Å, CdGe at 3.0 Å (the cut goes through a plane of Cu₂, and leaves it partly filled, with Cu)", "on_the_relaxed_bare_face": "each element's outermost atom lies at a depth of 0.0 Å for Cu, 0.1 Å for Te, 1.6 Å for Cd and 1.8 Å for Ge", "hse06_gap_eV": 0.53, "r2scan_rvv10_gap_without_spin_orbit_coupling_eV": 0.16, "spin_orbit_coupling_included": true, "bare_ionisation_energy_eV": 4.84, "bare_electron_affinity_eV": 4.32}, "film": {"formula": "PtSe2", "space_group": "P-3m1", "lattice_lengths_A": [3.73, 3.73, 5.346], "face": "(0001)", "cells_in_the_ending": 1, "outer_planes_before_relaxing": "Se, Pt at 1.3 Å, Se at 2.6 Å", "on_the_relaxed_bare_face": "each element's outermost atom lies at a depth of 0.0 Å for Se and 1.4 Å for Pt", "note": "The lattice lengths are the unstrained crystal's, and the bare levels the strained film's.", "bare_work_function_eV": 4.94}, "fit": "10 cells of PtSe₂(0001) on 3 of Cu₂CdGeTe₄(001), with [1-100] along [100], in 113.6 Å² and 186 atoms; the film is strained by −1.0% and −4.8% in the plane and +4.9% along its normal", "values": {"electron_barrier_eV": 0.41, "hole_barrier_eV": 0.12, "work_of_separation_J_per_m2": 0.36, "shortest_distance_across_A": 2.41, "interface_dipole_eV": 0.22}, "standard_errors": {"electron_barrier_eV": 0.27, "hole_barrier_eV": 0.27, "interface_dipole_eV": 0.27}, "definitions": {"electron_barrier_eV": "The substrate's conduction edge less the Fermi level.", "hole_barrier_eV": "The Fermi level less the substrate's valence edge.", "work_of_separation_J_per_m2": "The energy to part the interface into two relaxed slabs, with the film still strained.", "shortest_distance_across_A": "The shortest distance between an atom of the substrate and one of the film.", "interface_dipole_eV": "How far joining raises the film's levels against the substrate's, from where a common vacuum level puts them.", "standard_errors": "Rough allowances for tied endings, a field in a slab, charge in r²SCAN's bands or a semimetal's gap on the k-mesh. They aren't statistical, and leave out the method's own error."}, "search": ["the learned potential PET-MAD, with D3's dispersion, relaxed 32 placings, and has a work of separation of 0.43 J/m² for this one", "Cu₂CdGeTe₄ ends, before relaxing and in one cell of its face, in Cu, Te₂ at 1.3 Å, CdGe at 3.0 Å (the cut goes through a plane of Cu₂, and leaves it partly filled, with Cu)", "PtSe₂ ends, before relaxing and in one cell of its face, in Se, Pt at 1.3 Å, Se at 2.6 Å"], "other_endings": [], "bonding": "shortest distance across 2.41 Å (Se–Cu, the film's atom first); contacts within 1.17 times their covalent radii and 0.7 Å of both atoms' shortest: Se–Cu 2.6 per nm² at 2.41–2.48 Å", "structure": {"cell_A": [[6.153, 0.0, 0.0], [0.0, 18.458, 0.0], [0.0, 0.0, 51.2]], "symbols": "Cu Te Te Cd Ge Te Te Cu Cu Te Te Cd Ge Te Te Cu Cu Te Te Cd Ge Te Te Cu Cu Te Te Cd Ge Te Te Cu Cu Te Te Cd Ge Te Te Cu Cu Te Te Cd Ge Te Te Cu Cu Te Te Cd Ge Te Te Cu Cu Te Te Cd Ge Te Te Cu Cu Te Te Cd Ge Te Te Cu Cu Te Te Cd Ge Te Te Cu Cu Te Te Cd Ge Te Te Cu Cu Te Te Cd Ge Te Te Cu Se Pt Se Se Pt Se Se Pt Se Se Pt Se Se Pt Se Se Pt Se Se Pt Se Se Pt Se Se Pt Se Se Pt Se Se Pt Se Se Pt Se Se Pt Se Se Pt Se Se Pt Se Se Pt Se Se Pt Se Se Pt Se Se Pt Se Se Pt Se Se Pt Se Se Pt Se Se Pt Se Se Pt Se Se Pt Se Se Pt Se Se Pt Se Se Pt Se Se Pt Se Se Pt Se", "substrate_atoms": 96, "positions_from_the_learned_potential_A": [[3.08, 0.03, 6.51], [1.26, 4.59, 6.55], [4.93, 1.58, 6.55], [3.07, 3.07, 8.12], [6.15, 18.45, 8.24], [4.67, 4.69, 9.85], [1.47, 1.46, 9.85], [0.0, 3.08, 11.18], [3.08, 0.0, 11.18], [4.53, 1.63, 12.52], [1.63, 4.53, 12.52], [0.0, 0.0, 14.17], [3.08, 3.08, 14.17], [1.63, 1.63, 15.81], [4.53, 4.53, 15.81], [3.08, 0.0, 17.15], [0.0, 3.08, 17.15], [1.45, 4.7, 18.49], [4.7, 1.45, 18.49], [3.08, 3.08, 20.14], [0.0, 0.0, 20.14], [4.7, 4.7, 21.78], [1.45, 1.45, 21.78], [0.0, 3.08, 23.12], [3.08, 0.0, 23.12], [4.56, 1.61, 24.46], [1.63, 4.52, 24.46], [0.01, 18.46, 26.22], [3.12, 3.08, 26.08], [1.87, 1.5, 27.75], [4.47, 4.56, 27.77], [6.08, 2.82, 28.54], [3.08, 6.18, 6.51], [1.26, 10.75, 6.55], [4.93, 7.74, 6.55], [3.07, 9.22, 8.12], [6.15, 6.15, 8.24], [4.67, 10.85, 9.85], [1.47, 7.61, 9.85], [0.0, 9.23, 11.18], [3.08, 6.15, 11.18], [4.53, 7.78, 12.52], [1.63, 10.68, 12.52], [0.0, 6.15, 14.17], [3.08, 9.23, 14.17], [1.63, 7.78, 15.81], [4.53, 10.68, 15.81], [3.08, 6.15, 17.15], [0.0, 9.23, 17.15], [1.45, 10.85, 18.49], [4.7, 7.6, 18.49], [3.08, 9.23, 20.14], [0.0, 6.15, 20.14], [4.7, 10.85, 21.78], [1.45, 7.6, 21.78], [0.0, 9.23, 23.12], [3.08, 6.15, 23.12], [4.55, 7.76, 24.45], [1.61, 10.69, 24.45], [0.0, 6.13, 26.15], [3.07, 9.22, 26.05], [1.77, 7.68, 27.71], [4.37, 10.77, 27.71], [6.14, 9.22, 28.5], [3.08, 12.34, 6.51], [1.26, 16.9, 6.55], [4.93, 13.89, 6.55], [3.07, 15.37, 8.12], [6.15, 12.3, 8.24], [4.67, 17.0, 9.85], [1.47, 13.76, 9.85], [0.0, 15.38, 11.18], [3.08, 12.31, 11.18], [4.53, 13.93, 12.52], [1.63, 16.83, 12.52], [0.0, 12.31, 14.17], [3.08, 15.38, 14.17], [1.63, 13.93, 15.81], [4.53, 16.83, 15.81], [3.08, 12.31, 17.15], [0.0, 15.38, 17.15], [1.45, 17.01, 18.49], [4.7, 13.76, 18.49], [3.08, 15.38, 20.14], [0.0, 12.31, 20.14], [4.7, 17.01, 21.78], [1.45, 13.76, 21.78], [0.0, 15.38, 23.12], [3.08, 12.31, 23.12], [4.53, 13.92, 24.45], [1.59, 16.84, 24.46], [0.0, 12.31, 26.16], [3.04, 15.36, 26.07], [1.68, 13.9, 27.77], [4.26, 16.96, 27.72], [0.05, 15.64, 28.47], [4.8, 7.39, 44.69], [3.81, 5.54, 43.31], [5.89, 5.54, 41.96], [4.95, 7.4, 39.16], [3.95, 5.55, 37.79], [6.03, 5.55, 36.42], [5.11, 7.39, 33.61], [4.1, 5.54, 32.26], [0.03, 5.56, 30.87], [4.8, 11.08, 44.69], [3.81, 9.23, 43.31], [5.89, 9.23, 41.96], [4.95, 11.09, 39.16], [3.95, 9.24, 37.79], [6.03, 9.24, 36.42], [5.08, 11.09, 33.65], [4.1, 9.24, 32.27], [0.03, 9.24, 30.91], [1.73, 9.24, 44.69], [0.73, 7.39, 43.31], [2.81, 7.39, 41.96], [1.87, 9.24, 39.16], [0.87, 7.4, 37.79], [2.95, 7.39, 36.42], [2.02, 9.23, 33.63], [1.04, 7.39, 32.25], [3.14, 7.39, 30.89], [4.8, 14.77, 44.69], [3.81, 12.93, 43.31], [5.89, 12.93, 41.96], [4.95, 14.78, 39.16], [3.95, 12.93, 37.79], [6.03, 12.93, 36.42], [5.13, 14.79, 33.6], [4.11, 12.93, 32.28], [0.03, 12.92, 30.89], [1.73, 12.93, 44.69], [0.73, 11.08, 43.31], [2.81, 11.08, 41.96], [1.87, 12.93, 39.16], [0.87, 11.09, 37.79], [2.95, 11.09, 36.42], [2.03, 12.94, 33.63], [1.02, 11.09, 32.29], [3.08, 11.1, 30.93], [4.8, 0.01, 44.69], [3.81, 16.62, 43.31], [5.89, 16.62, 41.96], [4.95, 0.01, 39.16], [3.95, 16.62, 37.79], [6.03, 16.62, 36.42], [5.14, 0.01, 33.55], [4.14, 16.62, 32.19], [0.09, 16.55, 30.8], [1.73, 16.62, 44.69], [0.73, 14.77, 43.31], [2.81, 14.77, 41.96], [1.87, 16.62, 39.16], [0.87, 14.78, 37.79], [2.95, 14.78, 36.42], [2.06, 16.65, 33.53], [1.07, 14.77, 32.23], [3.16, 14.77, 30.86], [4.8, 3.7, 44.69], [3.81, 1.85, 43.31], [5.89, 1.85, 41.96], [4.95, 3.7, 39.16], [3.95, 1.86, 37.79], [6.03, 1.86, 36.42], [5.06, 3.69, 33.63], [4.07, 1.86, 32.24], [6.12, 1.91, 30.85], [1.73, 1.85, 44.69], [0.73, 0.01, 43.31], [2.81, 0.01, 41.96], [1.87, 1.86, 39.16], [0.87, 0.01, 37.79], [2.95, 0.01, 36.42], [1.99, 1.83, 33.57], [1.05, 0.01, 32.14], [3.15, 0.01, 30.82], [1.73, 5.54, 44.69], [0.73, 3.7, 43.31], [2.81, 3.7, 41.96], [1.87, 5.55, 39.16], [0.87, 3.7, 37.79], [2.95, 3.7, 36.42], [2.02, 5.54, 33.61], [1.0, 3.71, 32.26], [3.06, 3.71, 30.89]], "relaxed_positions_A": [[3.08, 0.03, 6.51], [1.26, 4.59, 6.55], [4.93, 1.58, 6.55], [3.07, 3.07, 8.12], [6.15, 18.45, 8.24], [4.67, 4.69, 9.85], [1.47, 1.46, 9.85], [0.0, 3.08, 11.18], [3.08, 0.0, 11.18], [4.53, 1.63, 12.52], [1.63, 4.53, 12.52], [0.0, 0.0, 14.17], [3.08, 3.08, 14.17], [1.63, 1.63, 15.81], [4.53, 4.53, 15.81], [3.08, 0.0, 17.15], [0.0, 3.08, 17.15], [1.45, 4.7, 18.49], [4.7, 1.45, 18.49], [3.08, 3.08, 20.14], [0.0, 0.0, 20.14], [4.7, 4.7, 21.78], [1.45, 1.45, 21.78], [0.0, 3.08, 23.12], [3.08, 0.0, 23.12], [4.57, 1.6, 24.45], [1.63, 4.53, 24.45], [0.01, 18.46, 26.19], [3.11, 3.08, 26.06], [1.86, 1.52, 27.73], [4.46, 4.56, 27.77], [6.08, 2.83, 28.56], [3.08, 6.18, 6.51], [1.26, 10.75, 6.55], [4.93, 7.74, 6.55], [3.07, 9.22, 8.12], [6.15, 6.15, 8.24], [4.67, 10.85, 9.85], [1.47, 7.61, 9.85], [0.0, 9.23, 11.18], [3.08, 6.15, 11.18], [4.53, 7.78, 12.52], [1.63, 10.68, 12.52], [0.0, 6.15, 14.17], [3.08, 9.23, 14.17], [1.63, 7.78, 15.81], [4.53, 10.68, 15.81], [3.08, 6.15, 17.15], [0.0, 9.23, 17.15], [1.45, 10.85, 18.49], [4.7, 7.6, 18.49], [3.08, 9.23, 20.14], [0.0, 6.15, 20.14], [4.7, 10.85, 21.78], [1.45, 7.6, 21.78], [0.0, 9.23, 23.12], [3.08, 6.15, 23.12], [4.55, 7.76, 24.44], [1.6, 10.7, 24.44], [-0.0, 6.13, 26.13], [3.07, 9.22, 26.03], [1.76, 7.68, 27.69], [4.37, 10.76, 27.71], [6.16, 9.24, 28.52], [3.08, 12.34, 6.51], [1.26, 16.9, 6.55], [4.93, 13.89, 6.55], [3.07, 15.37, 8.12], [6.15, 12.3, 8.24], [4.67, 17.0, 9.85], [1.47, 13.76, 9.85], [0.0, 15.38, 11.18], [3.08, 12.31, 11.18], [4.53, 13.93, 12.52], [1.63, 16.83, 12.52], [0.0, 12.31, 14.17], [3.08, 15.38, 14.17], [1.63, 13.93, 15.81], [4.53, 16.83, 15.81], [3.08, 12.31, 17.15], [0.0, 15.38, 17.15], [1.45, 17.01, 18.49], [4.7, 13.76, 18.49], [3.08, 15.38, 20.14], [0.0, 12.31, 20.14], [4.7, 17.01, 21.78], [1.45, 13.76, 21.78], [0.0, 15.38, 23.12], [3.08, 12.31, 23.12], [4.54, 13.92, 24.45], [1.59, 16.85, 24.45], [-0.0, 12.31, 26.16], [3.04, 15.36, 26.05], [1.68, 13.91, 27.77], [4.27, 16.96, 27.7], [0.05, 15.65, 28.51], [4.8, 7.39, 44.78], [3.8, 5.54, 43.4], [5.89, 5.54, 42.05], [4.95, 7.39, 39.25], [3.95, 5.55, 37.88], [6.03, 5.55, 36.51], [5.11, 7.39, 33.63], [4.1, 5.55, 32.28], [0.03, 5.56, 30.9], [4.8, 11.08, 44.78], [3.8, 9.23, 43.4], [5.89, 9.23, 42.05], [4.95, 11.08, 39.25], [3.95, 9.24, 37.88], [6.03, 9.24, 36.51], [5.09, 11.09, 33.67], [4.1, 9.24, 32.3], [0.03, 9.24, 30.93], [1.72, 9.23, 44.78], [0.73, 7.39, 43.4], [2.81, 7.39, 42.05], [1.87, 9.24, 39.25], [0.87, 7.39, 37.88], [2.95, 7.39, 36.51], [2.02, 9.23, 33.65], [1.04, 7.39, 32.28], [3.13, 7.39, 30.92], [4.8, 14.77, 44.78], [3.8, 12.92, 43.4], [5.89, 12.92, 42.05], [4.95, 14.78, 39.25], [3.95, 12.93, 37.88], [6.03, 12.93, 36.51], [5.13, 14.8, 33.61], [4.11, 12.93, 32.29], [0.03, 12.91, 30.91], [1.72, 12.92, 44.78], [0.73, 11.08, 43.4], [2.81, 11.08, 42.05], [1.87, 12.93, 39.25], [0.87, 11.08, 37.88], [2.95, 11.08, 36.51], [2.03, 12.94, 33.65], [1.03, 11.09, 32.31], [3.09, 11.09, 30.95], [4.8, 0.0, 44.78], [3.8, 16.61, 43.4], [5.89, 16.61, 42.05], [4.95, 0.01, 39.25], [3.95, 16.62, 37.88], [6.03, 16.62, 36.51], [5.14, 0.01, 33.56], [4.13, 16.62, 32.21], [0.08, 16.56, 30.82], [1.72, 16.61, 44.78], [0.73, 14.77, 43.4], [2.81, 14.77, 42.05], [1.87, 16.62, 39.25], [0.87, 14.78, 37.88], [2.95, 14.77, 36.51], [2.05, 16.65, 33.54], [1.06, 14.77, 32.25], [3.14, 14.76, 30.89], [4.8, 3.69, 44.78], [3.8, 1.85, 43.4], [5.89, 1.85, 42.05], [4.95, 3.7, 39.25], [3.95, 1.85, 37.88], [6.03, 1.85, 36.51], [5.08, 3.69, 33.64], [4.08, 1.86, 32.25], [6.12, 1.91, 30.85], [1.72, 1.85, 44.78], [0.73, 0.0, 43.4], [2.81, 0.0, 42.05], [1.87, 1.86, 39.25], [0.87, 0.01, 37.88], [2.95, 0.01, 36.51], [1.99, 1.83, 33.59], [1.05, 0.01, 32.17], [3.15, 0.01, 30.84], [1.72, 5.54, 44.78], [0.73, 3.69, 43.4], [2.81, 3.69, 42.05], [1.87, 5.55, 39.25], [0.87, 3.7, 37.88], [2.95, 3.7, 36.51], [2.02, 5.53, 33.63], [1.01, 3.71, 32.27], [3.07, 3.72, 30.91]], "largest_force_eV_per_A": 0.025}, "notes_on_the_results": {"known_limit": "Against measurements of liquid metals on crystals with a gap, this method's works of separation did worse than predicting no change. They are those of ideal, clean faces, and can be many times the measured ones, above all on diamond, SiC and nitrides. Our DFT code often warns that a k-mesh, which is shifted off Γ, lacks the crystal's symmetry. For 107 bulk crystals with that warning, the HSE06 gaps were within 0.1 eV of VASP's. Its effect on the slabs is untested. ", "warnings": ["Cu₂CdGeTe₄'s bare levels, and so the dipole, are those of its partly filled plane, and may be far from a real surface's. So may the line-up, where the crystals hardly bond.", "The Fermi level has reached r²SCAN's own valence band, whose carriers hold it back, so the barriers are less sure. The edges are read just behind the relaxed atoms.", "PtSe₂ has few states at its Fermi level, which its faces, strain or doping can therefore move, and it's calculated without spin–orbit coupling. On this k-mesh its slab shows a gap of 0.53 eV, within which that level is unsure, and the standard errors allow half of it.", "Alone, the slab of Cu₂CdGeTe₄ has rearranged, moving an atom of Cu by 1.3 Å. Its bare levels are that slab's, and the work is measured against it.", "The calculated cell of PtSe₂ differs in shape from its measured one by over 5%, so the fit and the strains may not be the real crystal's."]}, "run_times": ["structure search with the learned potential PET-MAD and D3 (186 atoms): 192 s on 16 vCPUs (AMD EPYC).", "r²SCAN+rVV10 potentials and edges of a bulk crystal in our DFT code (8 atoms): 7 s on 16 vCPUs (AMD EPYC).", "HSE06 band edges of a bulk crystal in our DFT code (8 atoms): 37 s on 16 vCPUs (AMD EPYC).", "r²SCAN+rVV10 relaxation of a slab in our DFT code, 3 runs (90 to 186 atoms): 302 to 1,297 s each on 16 vCPUs (Intel Xeon).", "r²SCAN+rVV10 single point of a slab in our DFT code (186 atoms): 824 s on 60 vCPUs (Intel Xeon).", "r²SCAN+rVV10 single point of a slab in our DFT code, 2 runs (90 to 96 atoms): 362 to 433 s each on 16 vCPUs (Intel Xeon)."]}